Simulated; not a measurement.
{"formula": "Cu6NbVTe8", "space_group": "P-42m", "property": "doping limits", "method": {"name": "r²SCAN+rVV10 supercells of the charged native defects, at one k-point, corrected for their size, and set against HSE06's band edges", "program": "VASP 6.6.1, with our DFT code for the band edges and the permittivity, and pydefect 0.10.1 for the correction", "known_error": "Where two crystals' limits differed by 0.75 eV or more, the one with the lower value had reached the higher measured carrier density in 26 of 26 p-type pairs, mostly against three oxides, and 36 of 47 n-type ones, and in wide gaps the limits can be too hopeful by 0.7 eV or more."}, "notes": ["The limits are from vacancies of Cu, Nb, V and Te; interstitial Cu, Nb, V and Te; the antisites Te on Cu, Te on Nb, Te on V, Cu on Te, Nb on Te, Nb on Cu, V on Te, V on Cu, Cu on Nb and Cu on V. Net charges are in brackets, with any spin. With its electrons paired, each is taken at its usual charges, or, if it has none, at growing charges of both signs, up to one that is too great for it, and beyond 4 only as far as its ions' full charges lead. Unpaired electrons are tried where one of those states has a level for them. A listed state needn't be the defect's stable one anywhere in the gap, and at a high charge may include carriers that the host traps beside it. The supercell has 64 atoms, and its images lie 11.8 Å apart. There, at one mean-value k-point, away from Γ, VASP relaxed 202 defect structures with PBEsol, and then, with r²SCAN+rVV10, each defect's best at each charge that it held. A relaxation stops, often at its first step in the second functional, once it is predicted to gain under 4 meV more in the first or 8 meV in the second, and that gain is counted. One that runs out of steps may have up to 50 meV left. The size correction (after Kumagai and Oba) uses a static permittivity of 10.5 to 10.6 by axis.", "A limit is the Fermi level at which the first of these native defects costs nothing, and says nothing of whether a dopant dissolves or is shallow.", "The remaining notes are on the crystal's structure and ground state.", "r²SCAN+rVV10 puts Cu's and Ag's filled d levels too high, so such a compound's gap is typically 0.6 to 1.1 eV too narrow, and can close."], "values": {"host_band_gap_eV": 1.35, "p_type_limit_above_valence_band_eV": -0.18, "n_type_limit_below_conduction_band_eV": 0.0, "growth_for_these_limits": "the best for each doping", "are_only_lower_bounds": true}, "structure": {"cell": {"a": 5.877, "c": 11.739}, "sites": [["Cu", "2e", 0.5, 0, 0], ["Cu", "2f", 0.5, 0, 0.5], ["Cu", "2g", 0, 0, 0.2506], ["Nb", "1a", 0, 0, 0], ["V", "1c", 0, 0, 0.5], ["Te", "4n", 0.252, 0.252, 0.3745], ["Te", "4n", 0.2606, 0.2606, 0.8691]], "relaxed_in": "r²SCAN+rVV10", "starting_structure": "a guess, made by putting other elements into another crystal's structure, and relaxing or resizing it with learned potentials"}, "ground_state": {"method": "r²SCAN+rVV10", "program": "our DFT code", "energy_above_hull_meV_per_atom": 0, "magnetic_order": "none"}, "notes_on_the_results": {"notes": ["Aligned by the mean electrostatic potential, HSE06's valence-band top lies 0.33 eV below r²SCAN+rVV10's, and its conduction-band bottom 0.23 eV above r²SCAN+rVV10's, whose gap is 0.79 eV with the supercell's settings. These values leave out spin–orbit coupling, which narrows the ground state's gap by 0.08 eV. The chemical potentials are bounded by the crystal's competing phases, calculated in our DFT code with r²SCAN+rVV10 at 0 K. Any lower form of its own formula is ignored.", "p-type limit: −0.18 eV, counted from the valence-band top into the gap, and so inside the band. Only with the Fermi level there would interstitial Cu (+) cost nothing. By HSE06's edges that is too near the edge to tell whether p-type doping is hindered. This is in the growth that favours p-type doping most, with chemical potentials, counted from the elements at 0 K, of −0.19 eV for Cu, −2.05 eV for Nb, −1.64 eV for V and 0.00 eV for Te, in equilibrium with elemental Te, solid Cu₃NbTe₄ from the Materials Project and solid VTe₂ (structure by analogy). The limit depends on how stable solid VTe₂ really is, for which only a predicted structure was used.", "In that growth, with the Fermi level at the valence-band top, the formation energies, in the order in which the donors would pin it, are 0.18 eV for interstitial Cu (+), 1.28 eV for interstitial V (2+, spin 3/2), 2.28 eV for interstitial V (3+), 2.40 eV for interstitial Nb (3+), 2.71 eV for Te on Cu (3+), 1.93 eV for Te on Cu (2+, spin 1/2), 2.13 eV for V on Cu (2+), 3.38 eV for Te on V (3+), 2.26 eV for interstitial Nb (2+, spin 1/2), 2.50 eV for Nb on Cu (2+), 1.30 eV for V on Cu (+, spin 3/2), 2.61 eV for Te on V (2+, spin 1/2), 7.14 eV for interstitial V (5+), 6.16 eV for interstitial Nb (4+, spin 1/2), 7.84 eV for interstitial Nb (5+), 1.79 eV for Te on Cu (+), 3.71 eV for the Te vacancy (2+), 9.53 eV for Nb on Te (5+), 8.26 eV for Nb on Te (4+, spin 1/2), 2.14 eV for Te on V (+), 2.18 eV for Nb on Cu (+, spin 1/2), 7.14 eV for Nb on Te (3+, spin 2), 5.71 eV for V on Te (2+, spin 3/2), 6.48 eV for Nb on Te (2+, spin 3/2), 3.28 eV for the Te vacancy (+, spin 1/2), 3.34 eV for Cu on Te (+), 5.59 eV for V on Te (+, spin 2) and 6.85 eV for Nb on Te (+). Where a defect costs more at a greater charge, by these energies it never takes that charge with the Fermi level in the gap. Interstitial Cu (+) has 3 Cu at 2.59 to 2.62 Å, 4 Te at 2.74 to 3.13 Å and 1 V at 2.85 Å.", "n-type limit: 0.00 eV, counted from the conduction-band bottom into the gap. With the Fermi level there, the Cu vacancy (−) costs nothing. By HSE06's edges that is too near the edge to tell whether n-type doping is hindered. This is in the growth that favours n-type doping most, with chemical potentials, counted from the elements at 0 K, of 0.00 eV for Cu, −1.48 eV for Nb, −1.06 eV for V and −0.29 eV for Te, in equilibrium with elemental Cu, solid Cu₃NbTe₄ from the Materials Project and solid VTe₂ (structure by analogy).", "In that growth, with the Fermi level at the conduction-band bottom, the formation energies, in the order in which the acceptors would pin it, are 0.00 eV for the Cu vacancy (−), 0.63 eV for Cu on Nb (3−, spin 1/2), 0.94 eV for Cu on Nb (4−), 0.72 eV for Cu on V (3−, spin 1/2), 0.57 eV for Cu on Nb (2−, spin 1), 0.60 eV for Cu on V (2−, spin 1), 1.53 eV for Cu on V (4−), 1.76 eV for the V vacancy (3−, spin 1), 2.48 eV for the V vacancy (4−, spin 1/2), 3.21 eV for the V vacancy (5−), 1.93 eV for the Nb vacancy (3−, spin 1), 2.59 eV for the Nb vacancy (4−, spin 1/2), 1.31 eV for the Nb vacancy (2−, spin 3/2), 1.34 eV for the V vacancy (2−, spin 3/2), 3.45 eV for the Nb vacancy (5−), 0.90 eV for Cu on V (−, spin 3/2), 0.91 eV for Cu on Nb (−, spin 3/2), 3.29 eV for Te on V (3−), 1.68 eV for the Nb vacancy (−, spin 1), 1.69 eV for the V vacancy (−, spin 1), 1.87 eV for Te on Nb (−), 1.90 eV for Te on V (−), 4.29 eV for interstitial Te (2−), 4.98 eV for V on Te (2−, spin 3/2), 2.78 eV for Cu on Te (−, spin 1), 2.90 eV for the Te vacancy (−, spin 1/2), 5.94 eV for Nb on Te (2−, spin 1/2), 4.83 eV for V on Te (−, spin 1) and 5.86 eV for Nb on Te (−). Where a defect costs more at a greater charge, by these energies it never takes that charge with the Fermi level in the gap. Around the Cu vacancy (−), its 4 nearest Te (at first 2.55 Å away) move about 0.15 Å inwards, and its 2 nearest V (at first 2.94 Å away) move about 0.05 Å outwards.", "Interstitial V (4+), Te on Nb (+), Cu on Te (3+), Cu on Te (2+), Nb on Te (7+), Nb on Te (6+), Nb on Cu (4+), Nb on Cu (3+), V on Te (3+), V on Cu (4+) and V on Cu (3+) are left out, since each doesn't hold that charge here, and takes electrons from the valence band or from distant atoms. The Te vacancy (2−), interstitial Te (−), Te on Nb (3−), Te on Nb (2−), Te on V (5−), Te on V (2−), Te on V (4−), Cu on Te (3−), Cu on Te (2−), Nb on Te (3−) and V on Te (3−) are left out, since each doesn't hold that charge here, and gives electrons to the conduction band or to distant atoms. Whether a defect holds a charge was tested only in PBEsol or r²SCAN, so a state that is left out might be held with the Fermi level between r²SCAN's band edge and HSE06's. Both limits lie beyond r²SCAN's own band edges, so such a state could pin the Fermi level sooner. Nb on V and V on Nb weren't calculated, being neutral at the ions' usual charges. But such an added ion may take another charge, so a limit may be too hopeful. A hole or an electron in a wide orbital that is made of a band's own states is taken to move with that band's edge from r²SCAN to HSE06. The formation energies above include that change, which is 2.01 eV for interstitial Nb (5+), 1.00 eV for interstitial Nb (4+, spin 1/2), 2.01 eV for interstitial V (5+), 0.67 eV for Te on Cu (3+), 0.33 eV for Te on Cu (2+, spin 1/2), 0.67 eV for Te on V (3+), 0.33 eV for Te on V (2+, spin 1/2), 0.33 eV for Nb on Te (3+, spin 2), 1.34 eV for Nb on Te (5+), 1.00 eV for Nb on Te (4+, spin 1/2), 0.90 eV for the Nb vacancy (5−), 0.45 eV for the Nb vacancy (3−, spin 1), 0.68 eV for the Nb vacancy (4−, spin 1/2), 0.45 eV for the V vacancy (5−), 0.23 eV for the V vacancy (3−, spin 1), 0.45 eV for the V vacancy (4−, spin 1/2), 0.90 eV for interstitial Te (2−), 0.45 eV for Te on V (3−), 0.45 eV for Cu on V (4−) and 0.23 eV for Nb on Te (2−, spin 1/2)."]}, "run_times": {"this_property": ["Our DFT code, r²SCAN single point, 2 runs (16 atoms): 22 s (32 k-points) and 39 s (100 k-points) on 4 vCPUs (AMD EPYC).", "Our DFT code, r²SCAN single point with band energies (16 atoms, 64 k-points, bands at 59 k-points): 23 s on 16 vCPUs (AMD EPYC).", "Our DFT code, r²SCAN single point with band energies, 2 runs (16 atoms): 32 s (64 k-points, bands at 13 k-points) and 33 s (75 k-points, bands at 4 k-points) on 4 vCPUs (AMD EPYC).", "Our DFT code, HSE06 single point with band energies (16 atoms, 75 k-points, bands at 5 k-points): 3.9 min on 32 vCPUs (AMD EPYC).", "Our DFT code, r²SCAN DFPT Γ-point phonons, permittivity and Born charges with their ground state (16 atoms, 64 k-points, further k-points of its own for the field's response): 2.1 min on 16 vCPUs (AMD EPYC).", "pydefect, finite-size charge corrections, 291 runs: 2 to 4 s each on 4 vCPUs, summing to 10 min.", "Its runs, timed or not, include those on the perfect crystal, and any on an element, but not those behind its hull of competing phases."]}}